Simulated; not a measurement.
{"formula": "La3Ag2In2", "space_group": "C2/m", "property": "Bader charges", "method": {"name": "r²SCAN, with Bader's analysis of the density", "program": "our DFT code", "known_error": "In our tests on over 100 crystals, our DFT code's and VASP's mean charges of an element differed by 0.01 e in the median, and by about 0.3 e at most, in perchlorates, where our DFT code's match a calculation with all the electrons."}, "notes": ["Sites are numbered by element in the order of the structure's list, and are given only where an element's atoms differ by 0.05 e or more.", "A Bader charge is not an oxidation state: in a salt it's usually smaller, and in an alloy it also counts how the atoms share the space.", "Our own script averages the atoms' charges, and gives any maximum of the density on a bond between two like atoms of a non-metal or metalloid to those atoms.", "Electrons between the atoms, as in an electride, count as an atom's unless the density has a maximum there."], "values": {"mean_charges_e": {"La": 1.38, "Ag": -0.83, "In": -1.24}, "charges_of_unlike_sites_e": {"La1": 1.46, "La2": 1.34}, "mean_basin_volumes_Å3": {"La": 26.5, "Ag": 27.1, "In": 37.0}}, "structure": {"cell": {"a": 11.739, "b": 4.778, "c": 7.759, "beta": 107.51}, "sites": [["La", "2a", 0, 0, 0], ["La", "4i", 0.1696, 0, 0.6438], ["Ag", "4i", 0.313, 0, 0.064], ["In", "4i", 0.4577, 0, 0.6648]], "relaxed_in": "r²SCAN", "starting_structure": "a calculated one from the Alexandria database"}, "ground_state": {"method": "r²SCAN", "program": "our DFT code", "energy_above_hull_meV_per_atom": 40, "magnetic_order": "none"}, "run_times": {"this_property": ["Our DFT code, r²SCAN single point with Bader charges (7 atoms, 480 k-points): 18 s on 16 vCPUs (AMD EPYC)."]}}